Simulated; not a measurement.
{"fragment": "TaCp(NH)(CO)2", "formula": "TaC7H6NO2", "abbreviations": {"Cp": "cyclopentadienyl, C5H5"}, "face": "ε-TaN(10-11)", "about": "Part of a network of reactions for the thermal atomic layer deposition of TaN on itself. The slab was cut from the crystal at rev-vdW-DF2's lattice (a = 5.210, c = 2.913 Å), and is 9.2 Å thick, with its lowest 58% of atoms held and N outermost. In rev-vdW-DF2 it had the lowest surface energy of 12 endings with the film's own formula, of 4 low-index faces that aren't polar, each in its smallest cell. In rev-vdW-DF2's tests of this slab with Cl, CO and an adatom, a finer k-mesh than the energies' moved an energy of adsorption by up to 0.02 eV (0.7%), a wider cell (where the site was the same) by 0.006 eV (0.3%), and more held layers by 0.03 eV (1.1%), where the percentages are of those energies' mean size. Vibrations are taken on a rigid slab, so by the reduced mass the stretch of a bond to one of its N, other than H's, can be a quarter or more too low. The film is taken to be this form of the crystal, though it may grow in another, or be amorphous.", "method": "Plane-wave PAW DFT. rev-vdW-DF2 made the structures and vibrations, from starts that learned potentials proposed, and r²SCAN+rVV10, optB88-vdW and RPBE are single points on those structures. optB88-vdW is close kin to rev-vdW-DF2, so their agreement shows little, and RPBE has no dispersion, so it binds large fragments too weakly. A star marks what is adsorbed. Each fragment is alone in its cell on a clean face, where a film that grows is crowded and rough. Energies are electronic, with no zero-point energy unless they say so. The slab is Ta84N84, with its lowest 98 atoms held, in a cell of 1.96 nm² by 27.5 Å, with a dipole correction. Its k-mesh is 2×2 shifted for structures and 2×2 shifted for energies, which are extrapolated from a Gaussian smearing of 0.2 eV. Each energy had a search for lower electronic states. rev-vdW-DF2's also tested for a magnet, and the other methods have spin only where it found one. Free molecules and solids were relaxed in rev-vdW-DF2 too, in cells and meshes of their own, and each method has one cutoff for them and the slab. Atoms count as bonded within 1.22 times the sum of their covalent radii plus 0.1 Å, and hollows of different stacking aren't told apart. Wavenumbers are with the slab held still, so by the reduced mass the stretch of a bond to one of its atoms is too low, by up to about half where that atom is much the lighter.", "search": "The learned potential PET-MAD relaxed 112 starts, which were made by docking it at random sites. It then tried 96 changes to the lowest. Another learned potential relaxed 144 more starts. DFT relaxed 4 of the proposed structures.", "known_errors": ["Against 9 binding energies of H, O and small molecules on Ru, Rh and Ir, derived from measurements, the mean absolute error was 0.33 eV (29% of the mean size) in rev-vdW-DF2, 0.49 (43%) in r²SCAN+rVV10, 0.33 (29%) in optB88-vdW and 0.29 (25%) in RPBE. In rev-vdW-DF2, all of them were too strong. RPBE's error is mostly that of NH₃ and two alkanes, which it binds too weakly or not at all. In rev-vdW-DF2, 7 differences between them of over 0.2 eV (0.61 on average) were 25% off, and 100% had the right sign. So rev-vdW-DF2 missed our pass mark (0.2 eV and 25%, with differences under 50% off and 85% right in sign). Trends between faces are barely tested. No measured case had a halogen, a precursor or a large ligand, or was on Mo or a compound.", "In all 26 whole reactions that were checked against tabulated enthalpies (of metal halides, carbonyls and RuO₄), all four methods put the way from the gaseous precursor to the film too far uphill, by a mean 1.6 to 1.9 eV a molecule (47% to 57% of the mean size). Their spread doesn't show this error, and how it's shared among the steps is unknown.", "A random 75 early fragments were searched again, about three times as hard and from another seed. In rev-vdW-DF2 that found a state over 0.1 eV lower (3% of a mean formation energy) in 6 of them, by at most 0.8 eV. The larger ones among them had had about 50 to 65 starts on PET-MAD, where later ones have 112."], "first_starts_that_became_something_else_on_PET-MAD": {"TaCp(NH)(CO)* + CO*": 4, "TaCp(CO)2* + NH*": 3, "Ta(OCCO)Cp(NH)*": 3, "Ta(cyclo[CCHCHCHCH])(NH)(CO)2* + H*": 2, "others": 3}, "formation_energy_eV": {"reaction": "Ta(solid) + 7 CH4(g) + 2 H2O(g) + NH3(g) → TaCp(NH)(CO)2* + 14.5 H2(g)", "rev-vdW-DF2": 3.5, "r²SCAN+rVV10": 4.17, "optB88-vdW": 3.18, "RPBE": 6.86, "range": "3.68 eV, 83% of their mean size (0.99 eV without RPBE)", "signs": "agree"}, "in_rev-vdW-DF2": {"bonded": "Ta to 1 N and 3 Ta; C to 3 Ta (×2); O to 2 Ta; O to 1 Ta; N to 2 Ta", "bonds_to_the_slab_Å": {"Ta1–N(s)": [2.19], "Ta1–Ta(s)": [2.91, 2.93, 3.3], "C12–Ta(s)": [2.22, 2.42, 2.52], "O13–Ta(s)": [2.2, 2.27], "C14–Ta(s)": [2.21, 2.25, 2.78], "O15–Ta(s)": [2.03], "N16–Ta(s)": [2.13, 2.35]}, "own_bonds_Å": {"Ta1–C2": 2.4, "Ta1–C4": 2.41, "C2–C4": 1.42, "Ta1–C6": 2.4, "C4–C6": 1.42, "Ta1–C8": 2.4, "C6–C8": 1.43, "Ta1–C10": 2.4, "C2–C10": 1.43, "C8–C10": 1.42, "Ta1–C12": 2.2, "C12–O13": 1.42, "Ta1–C14": 2.15, "C14–O15": 1.37, "Ta1–N16": 2.14}, "bader_charge_e": -2.53, "bader_charges_e": {"Ta1": 1.99, "C2": -0.14, "C4": -0.14, "C6": -0.16, "C8": -0.13, "C10": -0.13, "C12": -0.5, "O13": -1.12, "C14": -0.43, "O15": -1.09, "N16": -1.4}, "work_function_eV": {"clean": 4.27, "with_it": 4.06}, "d_band_centre_of_the_bonded_atoms_when_clean_eV": 0.92, "largest_move_of_a_slab_atom_Å": 0.18, "wavenumbers_cm-1": "60 67 83 117 148 154 213 261 308 316 323 326 334 351 365 439 444 494 514 522 569 601 605 639 669 804 823 829 830 836 849 873 900 914 1000 1004 1043 1054 1059 1116 1246 1355 1359 1417 1425 3134 3141 3149 3154 3161 3393", "poses_and_their_eV_above_it_on_the_structures_mesh": [["Ta to 1 N and 3 Ta; C to 3 Ta (×2); O to 2 Ta; O to 1 Ta; N to 2 Ta", 0.0], ["Ta to 2 N and 4 Ta; C to 2 Ta (×2); O to 2 Ta; O to 1 Ta; N to 2 Ta", 0.37], ["Ta to 1 N and 2 Ta; C to 3 Ta; O to 2 Ta; O to 1 Ta; N to 1 Ta", 0.95]], "structure_Å": "Ta1 0.00 0.00 1.30; C2 -0.80 -0.86 3.39; H3 -1.28 -1.83 3.39; C4 0.58 -0.58 3.56; H5 1.35 -1.33 3.74; C6 0.78 0.82 3.41; H7 1.72 1.35 3.46; C8 -0.50 1.41 3.17; H9 -0.68 2.47 3.01; C10 -1.47 0.38 3.15; H11 -2.53 0.50 2.94; C12 0.07 2.01 0.41; O13 -0.09 3.40 0.67; C14 -1.74 -1.10 0.66; O15 -2.88 -1.51 1.30; N16 1.95 -0.77 0.86; H17 2.62 -0.87 1.63; Ta(s) -0.91 -1.99 -1.17; Ta(s) -1.52 1.18 -0.91; N(s) 0.11 -0.16 -0.88; Ta(s) 2.13 0.87 -0.49; Ta(s) 1.11 3.52 -1.17; Ta(s) -1.62 4.57 -0.52; Ta(s) -3.67 -0.93 -0.48; Ta(s) 2.27 -2.45 -0.75"}, "doubts": ["Some of these results are doubtful; see the notes after them."], "notes_on_the_results": {"doubts": ["In DFT 1 of its 4 starts didn't stay whole, and the lowest of those became TaCp(NH)(CO)* + CO*, so this minimum may be a high and short-lived one, whose energy is no guide to how strongly the face binds it."]}, "run_times": ["a search for a fragment's poses with the learned potential PET-MAD (185 atoms): 1,418 s on 16 vCPUs (AMD EPYC).", "relaxations with a learned potential, and not DFT (185 atoms): 31 s on one shared H100.", "rev-vdW-DF2 relaxation of a slab, 5 runs (168 to 185 atoms): 202 to 4,329 s each on 16 vCPUs (AMD EPYC, Intel Xeon).", "a run of the DFT code that needed more memory, 2 runs (168 to 185 atoms): 312 to 1,309 s each on 16 vCPUs (AMD EPYC, Intel Xeon).", "rev-vdW-DF2 single point on a slab, with a search for lower electronic states, 2 runs (168 to 185 atoms): 890 to 1,442 s each on 32 vCPUs (AMD EPYC, Intel Xeon).", "r²SCAN+rVV10 single point on a slab, with a search for lower electronic states, 2 runs (168 to 185 atoms): 606 to 1,000 s each on 16 vCPUs (AMD EPYC, Intel Xeon).", "optB88-vdW single point on a slab, with a search for lower electronic states, 2 runs (168 to 185 atoms): 245 to 496 s each on 16 vCPUs (AMD EPYC, Intel Xeon).", "RPBE single point on a slab, with a search for lower electronic states, 2 runs (168 to 185 atoms): 204 to 431 s each on 16 vCPUs (AMD EPYC, Intel Xeon).", "rev-vdW-DF2 single point on a slab, with a search for lower electronic states (168 atoms): 192 s on 16 vCPUs (AMD EPYC).", "rev-vdW-DF2 force constants of an adsorbate by finite differences in the DFT code, 3 runs (185 atoms): 6,363 to 8,544 s each on 16 vCPUs (Intel Xeon)."]}